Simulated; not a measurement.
{"formula": "PdAlPaO6", "space_group": "P312", "property": "spin–orbit splittings at the band edges", "method": {"name": "r²SCAN with spin–orbit coupling", "program": "dft", "known_error": "In our tests on 11 semiconductors with no atom heavier than tellurium, r²SCAN's split-off energies were typically 5% under the measured ones (in Carrier and Wei, arXiv:cond-mat/0403409), while its gaps are usually too narrow, and its spin splittings have had only one test against measurement (Sakano et al., arXiv:1205.3005)."}, "notes": ["The bands, and so the gap, were made self-consistent with spin–orbit coupling, with no atom moved.", "Coordinates of k are in the reciprocal axes of the conventional cell.", "The remaining notes are on the crystal's structure and ground state.", "Few compounds of Pa have been made, so a missing competing phase is likelier than usual.", "Where empty 5f levels set the gap, that in r²SCAN can be far narrower than a hybrid functional's, and we haven't tested it against measurement."], "structure": {"cell": {"a": 5.01, "c": 4.754}, "sites": [["Pd", "1a", 0, 0, 0], ["Al", "1c", "1/3", "2/3", 0], ["Pa", "1f", "2/3", "1/3", 0.5], ["O", "6l", 0.0252, 0.3465, 0.2246]], "relaxed_in": "r²SCAN", "starting_structure": "a calculated one from the Alexandria database"}, "values": {"r²SCAN_gap_without_the_coupling_eV": 2.0, "r²SCAN_gap_with_the_coupling_eV": 2.0, "valence_top_at": "near k = (0.33, 0.33, 0.33)", "conduction_bottom_at": "near k = (0.62, −0.29, 0.38)", "valence_spin_splitting_meV": 12, "conduction_spin_splitting_meV": 43}, "ground_state": {"method": "r²SCAN", "program": "dft", "energy_above_hull_meV_per_atom": 1, "magnetic_order": "none"}, "notes_on_the_results": {"notes": ["Without the coupling, neither edge is a threefold level that lies clear of the other bands, so no split-off energy is given.", "Spins at the valence edge: the band's two branches lie 12 meV apart, with their spins along [0 0 1]. The edge is a valley away from the k-points at which time reversal makes them meet, so it has no linear coefficient. Of such points the band comes nearest to the edge at L, 77 meV lower, near which its branches part by 2αk, with α of 0.11 eV Å along [0 1 0] and under 0.05 across it.", "Spins at the conduction edge: the band's two branches lie 43 meV apart. The edge is a valley away from the k-points at which time reversal makes them meet, so it has no linear coefficient. Of such points the band comes nearest to the edge at L, 58 meV higher, near which its branches part by 2αk, with α of 0.39 eV Å roughly along [0 0 1], 0.10 roughly along [0 1 0], and next to nothing at right angles to both."]}, "run_times": {"this_property": ["r²SCAN+SOC single point with band energies (9 atoms, 96 k-points, with a search for the band edges over many further k-points): 16 s on 16 vCPUs (Intel Xeon)."]}}